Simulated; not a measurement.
{"formula": "NiCuP", "space_group": "F-43m", "property": "Bader charges", "method": {"name": "r²SCAN, with Bader's analysis of the density", "program": "our DFT code", "known_error": "In our tests on over 100 crystals, our DFT code's and VASP's mean charges of an element differed by 0.01 e in the median, and by about 0.3 e at most, in perchlorates, where our DFT code's match a calculation with all the electrons."}, "notes": ["A Bader charge is not an oxidation state: in a salt it's usually smaller, and in an alloy it also counts how the atoms share the space.", "Our own script averages the atoms' charges, and gives any maximum of the density on a bond between two like atoms of a non-metal or metalloid to those atoms.", "Electrons between the atoms, as in an electride, count as an atom's unless the density has a maximum there."], "structure": {"cell": {"a": 5.316}, "sites": [["Ni", "4a", 0, 0, 0], ["Cu", "4b", 0.5, 0.5, 0.5], ["P", "4c", 0.25, 0.25, 0.25]], "relaxed_in": "r²SCAN", "starting_structure": "a calculated one from the Alexandria database"}, "values": {"mean_charges_e": {"Ni": 0.22, "Cu": 0.33, "P": -0.55}, "mean_basin_volumes_Å3": {"Ni": 11.5, "Cu": 11.1, "P": 14.9}}, "ground_state": {"method": "r²SCAN", "program": "our DFT code", "energy_above_hull_meV_per_atom": 52, "magnetic_order": "none"}, "run_times": {"this_property": ["Our DFT code, r²SCAN single point with Bader charges (3 atoms, 18×18×18 k-mesh): 19 s on 4 vCPUs (Intel Xeon)."]}}